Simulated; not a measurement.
{"formula": "PtSe2", "space_group": "P-3m1", "property": "formation and cohesive energy", "units": {"formation energy": "eV per atom", "cohesive energy": "eV per atom"}, "notes": ["The measured volume is a single paper's, mostly at room temperature, and other papers' can differ from it by 1 or 2%.", "These energies are for 0 K, without zero-point motion, and without spin–orbit coupling unless their method names it.", "The starting structure is a measured one from the Crystallography Open Database, with 3 atoms in the primitive cell.", "A method without structure_from relaxed the crystal itself. Its time sums all of its runs on this crystal, with any search of magnetic orders. A method with structure_from starts from that ground state, whose runs its time leaves out, and so does one with relaxed_again_from, which then relaxes the crystal by its own method. Runs on elements and free atoms, which many crystals share, are mostly left out too. Machines differ, so like runs' times can differ severalfold. K-points are counted before symmetry."], "caution": "Some of these results are doubtful; see the notes after them.", "calculated": {"the local density approximation": [{"method": "LDA", "program": "our DFT code", "notes": ["Its PAW files were made for PBE, and in tests two programs' LDA formation energies typically differed by 0.01 eV per atom, and by 0.02 in oxides."], "values": {"formation energy": -0.424}, "volume_above_measured_percent": -5.5, "vCPU_hours": 0.074, "longest_run": "Our DFT code, LDA relaxation (3 atoms, 3,888 k-points, 5 steps): 27 s on 4 vCPUs (AMD EPYC)"}], "GGAs": [{"method": "BLYP", "program": "our DFT code", "caution": "Some of these results are doubtful; see the notes after them.", "values": {"formation energy": -0.391}, "volume_above_measured_percent": 125.5, "vCPU_hours": 0.098, "longest_run": "Our DFT code, BLYP relaxation (3 atoms, 400 k-points, 19 steps): 38 s on 4 vCPUs (AMD EPYC)"}, {"method": "PBE", "program": "VASP 6.6.1", "caution": "Some of these results are doubtful; see the notes after them.", "values": {"formation energy": -0.396}, "volume_above_measured_percent": 30.2}, {"method": "PBE", "program": "our DFT code", "caution": "Some of these results are doubtful; see the notes after them.", "values": {"formation energy": -0.4}, "volume_above_measured_percent": 29.5, "vCPU_hours": 0.059, "longest_run": "Our DFT code, PBE relaxation (3 atoms, 288 k-points, 15 steps): 21 s on 4 vCPUs (AMD EPYC)"}, {"method": "PBEsol", "program": "our DFT code", "values": {"formation energy": -0.413}, "volume_above_measured_percent": -2.5, "vCPU_hours": 0.083, "longest_run": "Our DFT code, PBEsol relaxation (3 atoms, 3,888 k-points, 5 steps): 28 s on 4 vCPUs (AMD EPYC)"}, {"method": "PBEsol", "program": "VASP 6.6.1", "values": {"formation energy": -0.41}, "volume_above_measured_percent": -2.7}, {"method": "revPBE", "program": "our DFT code", "caution": "Some of these results are doubtful; see the notes after them.", "values": {"formation energy": -0.376}, "volume_above_measured_percent": 75.8, "vCPU_hours": 0.061, "longest_run": "Our DFT code, revPBE relaxation (3 atoms, 288 k-points, 27 steps): 33 s on 4 vCPUs (AMD EPYC)"}, {"method": "RPBE", "program": "our DFT code", "caution": "Some of these results are doubtful; see the notes after them.", "values": {"formation energy": -0.366}, "volume_above_measured_percent": 60.7, "vCPU_hours": 0.06, "longest_run": "Our DFT code, RPBE relaxation (3 atoms, 288 k-points, 22 steps): 40 s on 4 vCPUs (AMD EPYC)"}], "GGAs with dispersion forces": [{"method": "BEEF-vdW", "program": "VASP 6.6.1", "values": {"formation energy": -0.347}, "volume_above_measured_percent": 20.8, "notes_on_the_results": {"notes": ["Its formation energy is from fcc Pt (space group Fm-3m, ferromagnetic in BEEF-vdW, unlike the real metal) and trigonal Se (space group P3_121)."]}}, {"method": "optB86b-vdW", "program": "VASP 6.6.1", "values": {"formation energy": -0.378}, "volume_above_measured_percent": 1.0}, {"method": "optB88-vdW", "program": "VASP 6.6.1", "values": {"formation energy": -0.38}, "volume_above_measured_percent": 4.8}, {"method": "PBE+D3", "program": "our DFT code", "values": {"formation energy": -0.382}, "volume_above_measured_percent": -2.8, "vCPU_hours": 0.081, "longest_run": "Our DFT code, PBE+D3 relaxation (3 atoms, 3,888 k-points, 5 steps): 28 s on 4 vCPUs (AMD EPYC)"}, {"method": "rev-vdW-DF2", "program": "VASP 6.6.1", "values": {"formation energy": -0.382}, "volume_above_measured_percent": 1.1}, {"method": "revPBE+D3", "program": "our DFT code", "values": {"formation energy": -0.374}, "volume_above_measured_percent": -6.3, "vCPU_hours": 0.087, "longest_run": "Our DFT code, revPBE+D3 relaxation (3 atoms, 3,888 k-points, 5 steps): 31 s on 4 vCPUs (AMD EPYC)"}, {"method": "rVV10", "program": "VASP 6.6.1", "values": {"formation energy": -0.351}, "volume_above_measured_percent": 7.5}, {"method": "vdW-DF-cx", "program": "VASP 6.6.1", "values": {"formation energy": -0.382}, "volume_above_measured_percent": -1.9}, {"method": "vdW-DF2", "program": "VASP 6.6.1", "values": {"formation energy": -0.356}, "volume_above_measured_percent": 21.3}, {"method": "vdW-DF3-opt2", "program": "VASP 6.6.1", "values": {"formation energy": -0.386}, "volume_above_measured_percent": 0.2}], "meta-GGAs": [{"method": "LAK", "program": "VASP 6.6.1", "notes": ["Its formation energy is from fcc Pt (space group Fm-3m, ferromagnetic in LAK, unlike the real metal) and trigonal Se (space group P3_121)."], "values": {"formation energy": -0.428}, "volume_above_measured_percent": 18.2}, {"method": "MS2", "program": "VASP 6.6.1", "values": {"formation energy": -0.383}, "volume_above_measured_percent": 15.7}, {"method": "OFR2", "program": "VASP 6.6.1", "notes": ["In our tests this functional took one or more elements, which it isn't run on, to energies that seem too low by over 0.1 eV per atom. A compound could do the same."], "values": {"formation energy": -0.435}, "volume_above_measured_percent": 2.9}, {"method": "revTPSS", "program": "VASP 6.6.1", "notes": ["In our tests this functional took one or more elements, which it isn't run on, to energies that seem too low by over 0.1 eV per atom. A compound could do the same."], "values": {"formation energy": -0.327}, "volume_above_measured_percent": 4.9}, {"method": "r²SCAN", "program": "our DFT code", "values": {"formation energy": -0.458, "cohesive energy": 4.04}, "volume_above_measured_percent": 14.1, "vCPU_hours": 0.077, "longest_run": "Our DFT code, r²SCAN relaxation (3 atoms, 288 k-points, 10 steps): 23 s on 4 vCPUs (AMD EPYC)"}, {"method": "r²SCAN", "program": "VASP 6.6.1", "values": {"formation energy": -0.459, "cohesive energy": 4.03}, "volume_above_measured_percent": 14.2}, {"method": "r²SCAN", "program": "ABINIT 10.8.3", "values": {"formation energy": -0.442}, "volume_above_measured_percent": 13.6}, {"method": "r²SCAN+D3", "program": "our DFT code", "values": {"formation energy": -0.445}, "volume_above_measured_percent": 3.1, "vCPU_hours": 0.2, "longest_run": "Our DFT code, r²SCAN+D3 relaxation (3 atoms, 700 k-points, 8 steps): 21 s on 4 vCPUs (AMD EPYC)"}, {"method": "r²SCAN+D4", "program": "our DFT code", "values": {"formation energy": -0.451}, "volume_above_measured_percent": 5.8, "vCPU_hours": 0.22, "longest_run": "Our DFT code, r²SCAN+D4 relaxation (3 atoms, 4,212 k-points, 5 steps): 30 s on 16 vCPUs (Intel Xeon)"}, {"method": "r²SCAN+rVV10", "program": "our DFT code", "values": {"formation energy": -0.443, "cohesive energy": 4.28}, "volume_above_measured_percent": 3.8, "vCPU_hours": 0.24, "longest_run": "Our DFT code, r²SCAN+rVV10 relaxation (3 atoms, 288 k-points, 11 steps): 46 s on 4 vCPUs (Intel Xeon)"}, {"method": "r²SCAN-L", "program": "VASP 6.6.1", "notes": ["In our tests this functional took one or more elements, which it isn't run on, to energies that seem too low by over 0.1 eV per atom. A compound could do the same."], "values": {"formation energy": -0.419}, "volume_above_measured_percent": 14.2}, {"method": "SCAN", "program": "VASP 6.6.1", "notes": ["Its formation energy is from fcc Pt (space group Fm-3m, ferromagnetic in SCAN, unlike the real metal) and trigonal Se (space group P3_121)."], "values": {"formation energy": -0.519}, "volume_above_measured_percent": 12.2}, {"method": "r²SCAN+rVV10, corrected for spin–orbit coupling", "program": "our DFT code", "structure_from": "r²SCAN+rVV10", "spin_orbit_shift_from": {"formation energy": "r²SCAN+rVV10+SOC in our DFT code"}, "values": {"formation energy": -0.435}, "vCPU_hours": 0.15, "longest_run": "Our DFT code, r²SCAN+rVV10+SOC single point with density of states (3 atoms, 2,673 k-points): 18 s on 16 vCPUs (AMD EPYC)"}, {"method": "r²SCAN, corrected for spin–orbit coupling", "program": "our DFT code", "structure_from": "r²SCAN", "spin_orbit_shift_from": {"formation energy": "r²SCAN+SOC in our DFT code"}, "values": {"formation energy": -0.451}, "vCPU_hours": 0.0089, "longest_run": "Our DFT code, r²SCAN+SOC single point with band energies (3 atoms, 240 k-points, bands at 12 k-points): 8 s on 4 vCPUs (AMD EPYC)"}], "hybrid functionals": [{"method": "B3LYP", "program": "our DFT code", "caution": "Some of these results are doubtful; see the notes after them.", "values": {"formation energy": -0.468}, "volume_above_measured_percent": 97.8, "vCPU_hours": 3.1, "longest_run": "Our DFT code, B3LYP relaxation (3 atoms, 144 k-points, 29 steps): 9.8 min on 16 vCPUs (AMD EPYC)", "notes_on_the_results": {"notes": ["Its formation energy is from fcc Pt (space group Fm-3m, ferromagnetic in the lowest state that our search found in B3LYP, unlike the real metal) and trigonal Se (space group P3_121)."]}}, {"method": "HSE06", "program": "our DFT code", "caution": "Some of these results are doubtful; see the notes after them.", "values": {"formation energy": -0.491}, "volume_above_measured_percent": 27.2, "vCPU_hours": 1.2, "longest_run": "Our DFT code, HSE06 single point with band energies (3 atoms, 243 k-points, bands at 3 k-points): 71 s on 16 vCPUs (Intel Xeon)", "notes_on_the_results": {"notes": ["Its formation energy is from fcc Pt (space group Fm-3m, ferromagnetic in the lowest state that our search found in HSE06, unlike the real metal; the moments lower it by about 40 meV per atom) and trigonal Se (space group P3_121)."]}}, {"method": "HSE06", "program": "VASP 6.6.1", "caution": "Some of these results are doubtful; see the notes after them.", "values": {"formation energy": -0.494}, "volume_above_measured_percent": 24.6, "notes_on_the_results": {"notes": ["Its formation energy is from fcc Pt (space group Fm-3m, ferromagnetic in the lowest state that our search found in HSE06, unlike the real metal; the moments lower it by about 40 meV per atom) and trigonal Se (space group P3_121)."]}}, {"method": "HSE06+D3", "program": "our DFT code", "values": {"formation energy": -0.463}, "volume_above_measured_percent": -6.4, "vCPU_hours": 2.2, "longest_run": "Our DFT code, HSE06+D3 relaxation (3 atoms, 450 k-points, 8 steps): 3.0 min on 16 vCPUs (AMD EPYC)", "notes_on_the_results": {"notes": ["Its formation energy is from fcc Pt (space group Fm-3m, ferromagnetic in the lowest state that our search found in HSE06+D3, unlike the real metal; the moments lower it by about 40 meV per atom) and trigonal Se (space group P3_121)."]}}, {"method": "HSEsol", "program": "our DFT code", "values": {"formation energy": -0.507}, "volume_above_measured_percent": 4.0, "vCPU_hours": 1.4, "longest_run": "Our DFT code, HSEsol relaxation (3 atoms, 144 k-points, 9 steps): 74 s on 16 vCPUs (AMD EPYC)", "notes_on_the_results": {"notes": ["Its formation energy is from fcc Pt (space group Fm-3m, ferromagnetic in the lowest state that our search found in HSEsol, unlike the real metal) and trigonal Se (space group P3_121)."]}}, {"method": "PBE0", "program": "our DFT code", "caution": "Some of these results are doubtful; see the notes after them.", "values": {"formation energy": -0.5}, "volume_above_measured_percent": 28.2, "vCPU_hours": 1.3, "longest_run": "Our DFT code, PBE0 relaxation (3 atoms, 144 k-points, 11 steps): 2.7 min on 16 vCPUs (Intel Xeon)", "notes_on_the_results": {"notes": ["Its formation energy is from fcc Pt (space group Fm-3m, ferromagnetic in the lowest state that our search found in PBE0, unlike the real metal) and trigonal Se (space group P3_121)."]}}, {"method": "r²SCANh", "program": "our DFT code", "values": {"formation energy": -0.492}, "volume_above_measured_percent": 14.8, "vCPU_hours": 0.82, "longest_run": "Our DFT code, r²SCANh single point (3 atoms, 144 k-points, spin-polarised): 54 s on 16 vCPUs (Intel Xeon)", "notes_on_the_results": {"notes": ["Its formation energy is from fcc Pt (space group Fm-3m, ferromagnetic in the lowest state that our search found in r²SCANh, unlike the real metal) and trigonal Se (space group P3_121)."]}}, {"method": "HSE06, corrected for spin–orbit coupling", "program": "our DFT code", "structure_from": "HSE06", "spin_orbit_shift_from": {"formation energy": "r²SCAN+SOC in our DFT code"}, "caution": "Some of these results are doubtful; see the notes after them.", "values": {"formation energy": -0.484}, "vCPU_hours": 0.19, "longest_run": "Our DFT code, HSE06+SOC single point with band energies (3 atoms, 75 k-points, bands at 3 k-points): 42 s on 16 vCPUs (Intel Xeon)", "notes_on_the_results": {"notes": ["Its formation energy is from fcc Pt (space group Fm-3m, ferromagnetic in the lowest state that our search found in HSE06, unlike the real metal; the moments lower it by about 40 meV per atom) and trigonal Se (space group P3_121)."]}}]}, "without_a_value": [{"methods": ["AM05 in VASP"], "why": "It gave no result. The electrons did not reach self-consistency."}], "notes_on_the_results": {"notes_on_several_methods": [{"methods": ["BLYP", "PBE", "revPBE", "RPBE", "B3LYP", "HSE06", "PBE0", "HSE06, corrected for spin–orbit coupling"], "note": "Its relaxation moved far from the starting structure, so its bonding may differ from the real crystal's."}, {"methods": ["BLYP", "PBE", "revPBE", "RPBE", "B3LYP", "HSE06", "PBE0", "HSE06, corrected for spin–orbit coupling"], "note": "Its layers, chains or molecules are all but unbound in this functional, so its volume probably depends on where the relaxation stopped."}]}}